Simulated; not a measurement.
{"material": "CuAu(101) on Ni₂Si(100) (Co₂Si structure)", "family": "metal films on silicides and a germanide", "design": {"metal": "CuAu(101)", "substrate": "Ni2Si(100)"}, "interface": "CuAu(101) on Ni₂Si(100) (Co₂Si structure)", "metal_structure": "L1₀", "model": "A clean film on a clean face, at 0 K. It is strained to a common cell with at least six of its atoms to a layer, and never to a smaller one or a multiple of that, even where the two lattices match, so it usually meets the face at many different sites. The work of adhesion is the work to part them, or twice the metal's surface energy if that is less. The contact angle follows from it by the Young–Dupré equation.", "method": "r²SCAN+rVV10 with PAW at 450 eV, in the DFT code. The learned potential PET-MAD searched for the face's reconstruction and the film's placing, and DFT relaxed the lowest that it found, with the ceramic's lower half held and the film's outer layers rigid. There is no dipole correction. Each material's crystal and surface energy, and an insulator's band edges, were calculated once beforehand, and aren't among this design's timed runs.", "check_against_measurements": {"summary": "No measurement of wetting was found for these crystals, so the values are unchecked. On insulating oxides and halides, the same method's changes were 0.73 J/m² off, against 0.84 for predicting none.", "properties": {}}, "warnings": ["The film is perfectly ordered, and none of its elements is let gather at a face. Its contact angle is only formal."], "work_of_adhesion_J_per_m2": 2.69, "work_to_part_J_per_m2": 2.69, "work_to_part_before_sides_relax_J_per_m2": 3.14, "work_to_part_by_PET_MAD_J_per_m2": 2.1, "given_back_as_sides_relax_J_per_m2": {"film": 0.36, "ceramic": 0.08}, "contact_angle_degrees": 24, "metal_surface_energy_J_per_m2": 1.41, "ceramic_surface_energy_mean_of_both_faces_J_per_m2": 2.29, "first_layer_above_highest_ceramic_atom_angstrom": 1.72, "first_layer_to_nearest_ceramic_atom": {"Au–Ni": {"least_angstrom": 2.45, "mean_angstrom": 2.65, "film_atoms": 8, "film_atoms_near_the_least": 6, "near_means_within_angstrom": 0.35}, "Au–Si": {"least_angstrom": 2.51, "mean_angstrom": 2.89, "film_atoms": 8, "film_atoms_near_the_least": 4, "near_means_within_angstrom": 0.35}, "Cu–Ni": {"least_angstrom": 2.26, "mean_angstrom": 2.45, "film_atoms": 8, "film_atoms_near_the_least": 7, "near_means_within_angstrom": 0.35}, "Cu–Si": {"least_angstrom": 2.45, "mean_angstrom": 2.66, "film_atoms": 8, "film_atoms_near_the_least": 7, "near_means_within_angstrom": 0.35}}, "in_the_top_angstrom_of_a_cell_of_the_bare_face": "2 Ni and 2 Si", "area_angstrom2": 103.4, "film_principal_strains": [0.0208, -0.0194], "angle_as_laid_between_film_shortest_in_plane_bond_and_face_shortest_repeat_degrees": 19.0, "k_mesh": [4, 2, 1], "crystals": ["Ni₂Si is indexed in Pnma, with a = 4.908 Å, b = 3.693 Å, c = 6.997 Å, as DFT relaxed it. It started from the Crystallography Open Database's entry 2310985, which PET-MAD relaxed first.", "CuAu is indexed in P4/mmm, with a = 2.845 Å, c = 3.533 Å, as DFT relaxed it. It started from the Crystallography Open Database's entry 9004223, which PET-MAD relaxed first."], "structure_relaxed_by_PET_MAD": {"cell_angstrom": [[-7.386, 0.0, 0.0], [-3.693, -13.993, 0.0], [0.0, 0.0, 28.623]], "elements": ["Ni", "Ni", "Ni", "Ni", "Ni", "Ni", "Ni", "Ni", "Si", "Si", "Si", "Si", "Si", "Si", "Si", "Si", "Ni", "Ni", "Ni", "Ni", "Ni", "Ni", "Ni", "Ni", "Ni", "Ni", "Ni", "Ni", "Ni", "Ni", "Ni", "Ni", "Si", "Si", "Si", "Si", "Si", "Si", "Si", "Si", "Ni", "Ni", "Ni", "Ni", "Ni", "Ni", "Ni", "Ni", "Ni", "Ni", "Ni", "Ni", "Ni", "Ni", "Ni", "Ni", "Si", "Si", "Si", "Si", "Si", "Si", "Si", "Si", "Ni", "Ni", "Ni", "Ni", "Ni", "Ni", "Ni", "Ni", "Ni", "Ni", "Ni", "Ni", "Ni", "Ni", "Ni", "Ni", "Si", "Si", "Si", "Si", "Si", "Si", "Si", "Si", "Ni", "Ni", "Ni", "Ni", "Ni", "Ni", "Ni", "Ni", "Cu", "Cu", "Cu", "Cu", "Cu", "Cu", "Cu", "Cu", "Au", "Au", "Au", "Au", "Au", "Au", "Au", "Au", "Cu", "Cu", "Cu", "Cu", "Cu", "Cu", "Cu", "Cu", "Au", "Au", "Au", "Au", "Au", "Au", "Au", "Au", "Cu", "Cu", "Cu", "Cu", "Cu", "Cu", "Cu", "Cu", "Au", "Au", "Au", "Au", "Au", "Au", "Au", "Au", "Cu", "Cu", "Cu", "Cu", "Cu", "Cu", "Cu", "Cu", "Au", "Au", "Au", "Au", "Au", "Au", "Au", "Au"], "positions_angstrom": [[-6.466, -4.841, 5.5], [-2.773, -4.841, 5.5], [-6.466, -11.838, 5.5], [-10.159, -11.838, 5.5], [-6.466, -0.36, 6.156], [-2.772, -0.36, 6.156], [-6.466, -7.357, 6.156], [-2.772, -7.357, 6.156], [-6.465, -2.65, 6.143], [-2.772, -2.65, 6.143], [-6.465, -9.647, 6.143], [-2.772, -9.647, 6.143], [-4.619, -6.071, 6.118], [-8.312, -6.071, 6.118], [-4.619, -13.067, 6.118], [-8.312, -13.067, 6.118], [-4.619, -3.866, 6.807], [-8.312, -3.866, 6.807], [-4.619, -10.862, 6.807], [-8.312, -10.862, 6.807], [-4.619, -1.458, 7.31], [-0.926, -1.458, 7.31], [-4.619, -8.455, 7.31], [-8.312, -8.455, 7.31], [-6.465, -5.513, 7.817], [-2.772, -5.513, 7.817], [-6.465, -12.51, 7.817], [-10.158, -12.51, 7.817], [-6.464, -3.036, 8.434], [-2.771, -3.036, 8.434], [-6.464, -10.033, 8.434], [-2.771, -10.033, 8.434], [-6.465, -0.737, 8.528], [-2.772, -0.737, 8.528], [-6.465, -7.734, 8.528], [-2.772, -7.734, 8.528], [-4.617, -4.3, 9.004], [-8.31, -4.3, 9.004], [-4.617, -11.297, 9.004], [-8.31, -11.297, 9.004], [-4.618, -6.559, 9.233], [-8.312, -6.559, 9.233], [-4.618, -13.556, 9.233], [-8.312, -13.556, 9.233], [-4.616, -2.051, 9.813], [-0.923, -2.051, 9.813], [-4.616, -9.048, 9.813], [-8.31, -9.048, 9.813], [-6.465, -4.994, 10.28], [-2.763, -4.999, 10.276], [-6.472, -11.98, 10.271], [-10.157, -11.996, 10.267], [-6.451, -0.47, 10.797], [-2.764, -0.469, 10.827], [-6.472, -7.463, 10.807], [-2.779, -7.47, 10.828], [-6.46, -2.745, 11.038], [-2.756, -2.752, 11.007], [-6.473, -9.727, 11.068], [-2.774, -9.743, 10.985], [-4.637, -6.281, 11.544], [-8.309, -6.285, 11.54], [-4.6, -13.271, 11.51], [-8.309, -13.274, 11.535], [-4.615, -3.996, 11.666], [-8.289, -4.002, 11.706], [-4.628, -10.977, 11.658], [-8.321, -10.979, 11.678], [-4.626, -1.524, 12.223], [-0.868, -1.475, 12.238], [-4.663, -8.479, 12.261], [-8.304, -8.485, 12.272], [-6.486, -5.625, 12.801], [-2.78, -5.657, 12.762], [-6.421, -12.6, 12.729], [-10.17, -12.622, 12.754], [-6.443, -3.155, 13.29], [-2.726, -3.222, 13.22], [-6.502, -10.176, 13.312], [-2.813, -10.168, 13.194], [-6.442, -0.958, 13.968], [-2.726, -0.92, 13.643], [-6.493, -7.957, 13.964], [-2.813, -7.943, 13.802], [-4.578, -4.387, 13.959], [-8.285, -4.429, 14.059], [-4.615, -11.387, 13.962], [-8.388, -11.443, 13.98], [-4.64, -6.64, 14.126], [-8.343, -6.708, 14.135], [-4.598, -13.646, 14.15], [-8.28, -13.692, 13.957], [-4.481, -2.163, 14.566], [-0.971, -2.154, 14.554], [-4.614, -9.163, 14.6], [-8.456, -9.262, 14.594], [-13.895, -12.406, 15.28], [-14.077, -23.226, 16.371], [-13.811, -17.722, 15.789], [-11.065, -14.543, 16.337], [-8.45, -10.946, 16.391], [-16.44, -21.48, 16.359], [-11.477, -19.595, 16.27], [-16.238, -16.171, 16.742], [-13.684, -15.085, 16.357], [-11.076, -11.908, 16.281], [-13.944, -20.52, 16.205], [-11.268, -17.127, 16.676], [-8.643, -13.538, 16.53], [-13.265, -10.158, 16.564], [-11.56, -22.107, 16.684], [-16.236, -18.798, 16.361], [-14.716, -14.364, 18.703], [-11.856, -10.832, 18.678], [-15.051, -19.61, 18.617], [-12.397, -16.001, 18.684], [-9.695, -12.48, 18.65], [-17.848, -23.077, 18.786], [-12.866, -21.242, 18.708], [-9.924, -17.812, 18.729], [-12.216, -13.414, 18.554], [-9.308, -9.89, 18.68], [-12.533, -18.678, 18.649], [-9.882, -15.1, 18.764], [-14.463, -11.728, 18.611], [-15.318, -22.204, 18.624], [-10.216, -20.405, 18.611], [-14.788, -16.989, 18.661], [-13.064, -12.286, 20.907], [-13.987, -22.781, 20.907], [-13.526, -17.533, 20.907], [-10.756, -14.035, 20.907], [-7.986, -10.536, 20.907], [-16.296, -21.031, 20.907], [-11.217, -19.282, 20.907], [-15.834, -15.784, 20.907], [-13.295, -14.909, 20.907], [-10.525, -11.411, 20.907], [-13.756, -20.157, 20.907], [-10.986, -16.658, 20.907], [-15.603, -13.16, 20.907], [-16.526, -23.655, 20.907], [-11.448, -21.906, 20.907], [-16.065, -18.408, 20.907], [-14.154, -13.662, 23.123], [-11.384, -10.164, 23.123], [-14.615, -18.91, 23.123], [-11.845, -15.411, 23.123], [-9.076, -11.913, 23.123], [-17.385, -22.408, 23.123], [-12.307, -20.659, 23.123], [-9.537, -17.16, 23.123], [-11.615, -12.787, 23.123], [-12.538, -23.282, 23.123], [-12.076, -18.035, 23.123], [-9.306, -14.537, 23.123], [-13.923, -11.038, 23.123], [-14.846, -21.533, 23.123], [-17.154, -19.784, 23.123], [-14.384, -16.286, 23.123]]}, "structure_relaxed_by_DFT": {"cell_angstrom": [[-7.386, 0.0, 0.0], [-3.693, -13.993, 0.0], [0.0, 0.0, 28.623]], "elements": ["Ni", "Ni", "Ni", "Ni", "Ni", "Ni", "Ni", "Ni", "Si", "Si", "Si", "Si", "Si", "Si", "Si", "Si", "Ni", "Ni", "Ni", "Ni", "Ni", "Ni", "Ni", "Ni", "Ni", "Ni", "Ni", "Ni", "Ni", "Ni", "Ni", "Ni", "Si", "Si", "Si", "Si", "Si", "Si", "Si", "Si", "Ni", "Ni", "Ni", "Ni", "Ni", "Ni", "Ni", "Ni", "Ni", "Ni", "Ni", "Ni", "Ni", "Ni", "Ni", "Ni", "Si", "Si", "Si", "Si", "Si", "Si", "Si", "Si", "Ni", "Ni", "Ni", "Ni", "Ni", "Ni", "Ni", "Ni", "Ni", "Ni", "Ni", "Ni", "Ni", "Ni", "Ni", "Ni", "Si", "Si", "Si", "Si", "Si", "Si", "Si", "Si", "Ni", "Ni", "Ni", "Ni", "Ni", "Ni", "Ni", "Ni", "Cu", "Cu", "Cu", "Cu", "Cu", "Cu", "Cu", "Cu", "Au", "Au", "Au", "Au", "Au", "Au", "Au", "Au", "Cu", "Cu", "Cu", "Cu", "Cu", "Cu", "Cu", "Cu", "Au", "Au", "Au", "Au", "Au", "Au", "Au", "Au", "Cu", "Cu", "Cu", "Cu", "Cu", "Cu", "Cu", "Cu", "Au", "Au", "Au", "Au", "Au", "Au", "Au", "Au", "Cu", "Cu", "Cu", "Cu", "Cu", "Cu", "Cu", "Cu", "Au", "Au", "Au", "Au", "Au", "Au", "Au", "Au"], "positions_angstrom": [[-6.466, -4.841, 5.5], [-2.773, -4.841, 5.5], [-6.466, -11.838, 5.5], [-10.159, -11.838, 5.5], [-6.466, -0.36, 6.156], [-2.772, -0.36, 6.156], [-6.466, -7.357, 6.156], [-2.772, -7.357, 6.156], [-6.465, -2.65, 6.143], [-2.772, -2.65, 6.143], [-6.465, -9.647, 6.143], [-2.772, -9.647, 6.143], [-4.619, -6.071, 6.118], [-8.312, -6.071, 6.118], [-4.619, -13.067, 6.118], [-8.312, -13.067, 6.118], [-4.619, -3.866, 6.807], [-8.312, -3.866, 6.807], [-4.619, -10.862, 6.807], [-8.312, -10.862, 6.807], [-4.619, -1.458, 7.31], [-0.926, -1.458, 7.31], [-4.619, -8.455, 7.31], [-8.312, -8.455, 7.31], [-6.465, -5.513, 7.817], [-2.772, -5.513, 7.817], [-6.465, -12.51, 7.817], [-10.158, -12.51, 7.817], [-6.464, -3.036, 8.434], [-2.771, -3.036, 8.434], [-6.464, -10.033, 8.434], [-2.771, -10.033, 8.434], [-6.465, -0.737, 8.528], [-2.772, -0.737, 8.528], [-6.465, -7.734, 8.528], [-2.772, -7.734, 8.528], [-4.617, -4.3, 9.004], [-8.31, -4.3, 9.004], [-4.617, -11.297, 9.004], [-8.31, -11.297, 9.004], [-4.618, -6.559, 9.233], [-8.312, -6.559, 9.233], [-4.618, -13.556, 9.233], [-8.312, -13.556, 9.233], [-4.616, -2.051, 9.813], [-0.923, -2.051, 9.813], [-4.616, -9.048, 9.813], [-8.31, -9.048, 9.813], [-6.463, -4.938, 10.294], [-2.761, -4.935, 10.287], [-6.468, -11.927, 10.289], [-10.158, -11.917, 10.283], [-6.451, -0.429, 10.775], [-2.764, -0.438, 10.823], [-6.464, -7.434, 10.802], [-2.775, -7.431, 10.785], [-6.46, -2.686, 11.07], [-2.757, -2.696, 11.046], [-6.47, -9.674, 11.071], [-2.776, -9.672, 11.07], [-4.626, -6.231, 11.504], [-8.309, -6.232, 11.496], [-4.598, -13.213, 11.472], [-8.312, -13.226, 11.509], [-4.614, -3.949, 11.659], [-8.286, -3.952, 11.695], [-4.628, -10.926, 11.672], [-8.317, -10.929, 11.671], [-4.645, -1.452, 12.218], [-0.849, -1.404, 12.24], [-4.608, -8.404, 12.266], [-8.337, -8.407, 12.262], [-6.482, -5.666, 12.795], [-2.772, -5.673, 12.746], [-6.424, -12.622, 12.736], [-10.166, -12.634, 12.748], [-6.442, -3.158, 13.279], [-2.727, -3.222, 13.218], [-6.49, -10.15, 13.247], [-2.807, -10.175, 13.256], [-6.442, -0.97, 13.931], [-2.728, -0.922, 13.624], [-6.482, -7.918, 13.885], [-2.804, -7.978, 13.908], [-4.584, -4.39, 13.922], [-8.271, -4.422, 14.008], [-4.639, -11.391, 13.938], [-8.348, -11.441, 13.927], [-4.609, -6.628, 14.143], [-8.356, -6.696, 14.164], [-4.594, -13.645, 14.15], [-8.285, -13.691, 13.986], [-4.476, -2.187, 14.537], [-0.97, -2.161, 14.538], [-4.674, -9.176, 14.578], [-8.352, -9.27, 14.552], [-13.887, -12.409, 15.295], [-14.049, -23.211, 16.256], [-13.761, -17.764, 15.79], [-11.058, -14.534, 16.288], [-8.464, -10.961, 16.328], [-16.491, -21.446, 16.287], [-11.419, -19.588, 16.228], [-16.23, -16.149, 16.695], [-13.693, -15.074, 16.292], [-11.098, -11.892, 16.254], [-13.933, -20.506, 16.245], [-11.234, -17.12, 16.638], [-8.65, -13.531, 16.528], [-13.296, -10.149, 16.542], [-11.602, -22.109, 16.681], [-16.199, -18.769, 16.344], [-14.737, -14.442, 18.661], [-11.925, -10.89, 18.638], [-15.07, -19.67, 18.571], [-12.442, -16.037, 18.622], [-9.768, -12.508, 18.608], [-17.912, -23.139, 18.749], [-12.929, -21.288, 18.684], [-9.946, -17.853, 18.682], [-12.262, -13.452, 18.467], [-9.37, -9.925, 18.593], [-12.546, -18.718, 18.553], [-9.923, -15.127, 18.7], [-14.526, -11.784, 18.534], [-15.381, -22.271, 18.514], [-10.235, -20.436, 18.558], [-14.804, -17.057, 18.565], [-13.051, -12.259, 20.821], [-13.974, -22.754, 20.821], [-13.512, -17.507, 20.821], [-10.742, -14.008, 20.821], [-7.972, -10.51, 20.821], [-16.282, -21.005, 20.821], [-11.204, -19.256, 20.821], [-15.821, -15.758, 20.821], [-13.282, -14.883, 20.821], [-10.512, -11.385, 20.821], [-13.743, -20.131, 20.821], [-10.973, -16.632, 20.821], [-15.59, -13.134, 20.821], [-16.513, -23.629, 20.821], [-11.435, -21.88, 20.821], [-16.051, -18.381, 20.821], [-14.14, -13.636, 23.037], [-11.371, -10.137, 23.037], [-14.602, -18.883, 23.037], [-11.832, -15.385, 23.037], [-9.062, -11.886, 23.037], [-17.372, -22.382, 23.037], [-12.294, -20.632, 23.037], [-9.524, -17.134, 23.037], [-11.601, -12.761, 23.037], [-12.525, -23.256, 23.037], [-12.063, -18.009, 23.037], [-9.293, -14.51, 23.037], [-13.91, -11.012, 23.037], [-14.833, -21.507, 23.037], [-17.141, -19.758, 23.037], [-14.371, -16.26, 23.037]]}, "run_times": ["search of a film's placings with PET-MAD (160 atoms): 152 s on 16 vCPUs (AMD EPYC).", "r²SCAN+rVV10 relaxation of a slab, 5 runs (64 to 160 atoms): 151 to 1,754 s each on 16 vCPUs (AMD EPYC, Intel Xeon)."]}